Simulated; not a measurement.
{"formula": "LiCa2Zn2P3", "space_group": "P6_3/mmc", "property": "Bader charges", "method": {"name": "r²SCAN, with Bader's analysis of the density", "program": "our DFT code", "known_error": "In our tests on over 100 crystals, our DFT code's and VASP's mean charges of an element differed by 0.01 e in the median, and by about 0.3 e at most, in perchlorates, where our DFT code's match a calculation with all the electrons."}, "notes": ["Sites are numbered by element in the order of the structure's list, and are given only where an element's atoms differ by 0.05 e or more.", "A Bader charge is not an oxidation state: in a salt it's usually smaller, and in an alloy it also counts how the atoms share the space.", "Our own script averages the atoms' charges, and gives any maximum of the density on a bond between two like atoms of a non-metal or metalloid to those atoms.", "The remaining notes are on the crystal's structure and ground state.", "The gap in r²SCAN is typically 20 to 30% too narrow, by our tests."], "values": {"mean_charges_e": {"Li": 0.84, "Ca": 1.43, "Zn": 0.64, "P": -1.66}, "charges_of_unlike_sites_e": {"P1": -2.23, "P2": -1.38}, "mean_basin_volumes_Å3": {"Li": 3.3, "Ca": 13.7, "Zn": 14.3, "P": 31.0}}, "structure": {"cell": {"a": 4.089, "c": 21.061}, "sites": [["Li", "2c", "1/3", "2/3", 0.25], ["Ca", "4e", 0, 0, 0.1594], ["Zn", "4f", "1/3", "2/3", 0.5432], ["P", "2d", "1/3", "2/3", 0.75], ["P", "4f", "1/3", "2/3", 0.0758]], "relaxed_in": "r²SCAN", "starting_structure": "a calculated one, made by putting other elements into a structure from the Materials Project or the Crystallography Open Database and relaxing it with the learned potential PET-OMat"}, "ground_state": {"method": "r²SCAN", "program": "our DFT code", "energy_above_hull_meV_per_atom": 21, "magnetic_order": "none"}, "run_times": {"this_property": ["Our DFT code, r²SCAN single point with Bader charges (16 atoms, 162 k-points): 37 s on 4 vCPUs (Intel Xeon)."]}}